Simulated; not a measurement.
{"formula": "MnRh8Pt2", "space_group": "C2/m", "property": "electric field gradients and quadrupole couplings", "method": {"name": "r²SCAN", "program": "dft", "known_error": "These runs use the DFT code's usual PAW data, as the ground state did."}, "notes": ["The gradients are for atoms at rest. Vzz is the tensor's principal value of largest size. A coupling is the size of eQVzz/h, for the isotope's tabulated quadrupole moment Q (Stone, IAEA, INDC(NDS)-0833, 2021). A site's number counts its element's sites in the structure's order.", "Spin–orbit coupling is left out, which can move the gradients at and beside Pt. In our tests it moved some heavy elements' by next to nothing, and Bi's in Bi₂Se₃ by over half.", "We haven't compared a gradient at Pt with measurement, so the known error doesn't cover it.", "The gradients are those of the magnetic state, whose order, uneven filling of the orbitals or slight distortion can give a site a gradient or an asymmetry that the structure's symmetry forbids. Where it makes a site's atoms differ, the largest is given. An NQR line leaves out the hyperfine field of that order, which would split it.", "The remaining notes are on the crystal's structure and ground state.", "r²SCAN can give a metal moments that are too large, or that the real one lacks, and can choose the wrong order."], "caution": "Some of these results are doubtful; see the notes after them.", "structure": {"cell": {"a": 13.785, "b": 3.83, "c": 6.047, "beta": 105.26}, "sites": [["Mn", "2a", 0, 0, 0], ["Rh", "4i", 0.0882, 0, 0.4517], ["Rh", "4i", 0.1797, 0, 0.9106], ["Rh", "4i", 0.3658, 0, 0.8217], ["Rh", "4i", 0.4565, 0, 0.2714], ["Pt", "4i", 0.2741, 0, 0.3609]], "relaxed_in": "r²SCAN", "starting_structure": "a calculated one from the Alexandria database"}, "values": {"sites": {"Mn": {"Vzz_1e21_V_per_m2": -0.24, "asymmetry": 0.61, "isotope": "55Mn", "quadrupole_coupling_size_MHz": 1.93, "highest_NQR_line_MHz": 0.543}, "Rh1": {"Vzz_1e21_V_per_m2": -1.32, "asymmetry": 0.9}, "Rh2": {"Vzz_1e21_V_per_m2": 1.06, "asymmetry": 0.08}, "Rh3": {"Vzz_1e21_V_per_m2": 1.44, "asymmetry": 0.14}, "Rh4": {"Vzz_1e21_V_per_m2": null}, "Pt": {"Vzz_1e21_V_per_m2": -1.23, "asymmetry": 0.55, "Vzz_axis": "at 61° to its shortest bond (to Rh)"}}}, "ground_state": {"method": "r²SCAN", "program": "dft", "energy_above_hull_meV_per_atom": 65, "magnetic_order": "antiferromagnetic", "kind_of_order_is_decided_in_this_method": false}, "notes_on_the_results": {"notes": ["In 10²¹ V/m², Vzz comes out as +0.24 (asymmetry 0.93) at Rh4. That isn't given as a value, since it changes much with the k-points.", "At Pt, a coarser mesh of k-points changes the gradient by 9%.", "By Löwdin's projections in the DFT code, Pt's d orbitals hold 8.87 electrons, and dxy + dx²−y² − (dxz + dyz)/2 − dz² is −0.01, with z along the axis of Vzz. These counts move charge from anions to cations, so they compare only between sites with like neighbours, and to about 0.03 electron. A positive imbalance makes Vzz more positive, but uneven p orbitals, which aren't counted, often outweigh it.", "The gradient at Pt is what is left of large parts that cancel.", "At Mn, Rh1, Rh2 and Rh3, a coarser mesh of k-points may change the gradient by up to a quarter, or by 0.04 × 10²¹ V/m² where it is small.", "Where the asymmetry is near 1, Vzz's sign and axis say little.", "The remaining notes are on the crystal's structure and ground state.", "The magnetic order is undecided, since the lowest states are too close to rank with confidence."]}, "run_times": {"this_property": ["r²SCAN single point with electric field gradients (22 atoms, 672 k-points, spin-polarised): 9.3 min on 60 vCPUs (Intel Xeon).", "r²SCAN single point with electric field gradients on a coarser k-mesh as a check (22 atoms, 300 k-points, spin-polarised): 6.5 min on 16 vCPUs (Intel Xeon).", "r²SCAN single point (22 atoms, 320 k-points, spin-polarised): 8.4 min on 16 vCPUs (Intel Xeon).", "Together these used 13 vCPU-hours."]}}